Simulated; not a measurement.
{"material": "amorphous SiO₂/largely crystalline HfO₂ with an oxide layer of 75% Ca and 25% Li", "family": "dipole layers between amorphous silica and largely crystalline hafnia", "design": {"dopant": "Ca", "codopant": "Li", "share": 25}, "added_cations_1e14_per_cm2": {"Ca": 5.44, "Li": 1.81}, "method": "Learned potentials made this structure. NEP89 quenched the two films, and PET-MAD relaxed them, and then, with every mass set to 25 u, melted the middle of the stack at 5000 K, held it at 3200 K for 4.5 ps, cooled it to 1400 K in 9 ps and then to 100 K, and relaxed it. r²SCAN at 500 eV (PAW, Γ point, dipole correction) then relaxed it for up to 12 steps, towards 0.12 eV/Å. Atoms tagged 0 stayed where the potentials put them, and those tagged 2 moved as one body. The undoped stacks' and crystalline oxides' values were calculated beforehand in the DFT code, with the same PAW files. A threshold shift is the vacuum step of a blank, which is the same stack with a layer of HfO₂, less this stack's.", "check_against_measurements": "This method missed its check: for six elements, differences between mean shifts were 0.32 V off, where 0.25 was allowed and predicting no change gives 0.44. That supports a large change's direction, and not its size. The other quantities are unchecked. No measured shift was compared for Ca. No measured shift was compared for Li.", "limits": "There is no silicon channel, gate metal or fixed charge, and the layer was put at the interface by hand. The potentials have no explicit long-range electrostatics. PET-MAD's energies favour large dipoles more than r²SCAN's do, so it probably exaggerates differences between layers. The slab's free faces can set its gap. The melt's height is fixed by an assumed volume for each oxide, which the added thickness mostly repeats.", "note": "This is one small glass. Its step scatters from glass to glass by 0.6 to 1.2 V, depending on the layer, so only the mean of many is a prediction. A state's shares are as the DFT code divides it among the atoms, and another division would give other shares.", "zero_of_the_shifts": "The blank only adds HfO₂ to HfO₂, which should shift nothing, yet its vacuum step lies 0.26 ± 0.05 V from that of the stack with no layer, for an unknown cause. So the zero of these shifts is unsure by about that much, and those from the blank were mostly more negative than the measured ones.", "threshold_shift_of_all_cells_V": {"mean": -0.834, "standard_error": 0.082, "cells": 124, "mean_from_the_stack_with_no_layer": -0.563}, "r2SCAN": {"vacuum_step_hafnia_less_silica_eV": -0.545, "slab_gap_eV": 4.375, "highest_filled_state_shares": {"O": 0.96, "Si": 0.0, "Hf": 0.04, "Li": 0.0, "Ca": 0.0}, "lowest_empty_state_shares": {"O": 0.54, "Si": 0.04, "Hf": 0.35, "Li": 0.01, "Ca": 0.06}, "threshold_shift_V": -0.824, "largest_force_left_eV_per_angstrom": 0.097, "dopants": {"Ca": {"effective_coordination_number": 4.71, "oxygen_bond_angstrom": 2.338, "share_of_its_oxygens_on_Si": 0.68, "share_of_its_oxygens_on_Hf": 0.41}, "Li": {"effective_coordination_number": 2.08, "oxygen_bond_angstrom": 1.912, "share_of_its_oxygens_on_Si": 0.8, "share_of_its_oxygens_on_Hf": 0.2}}, "Si_O_Si_bridges": 42, "oxygens_on_one_Si": 13, "O_O_bonds": 0}, "structure_from_the_learned_potentials": {"cell_angstrom": [10.5, 10.5, 28.0], "elements": "O O Si O O O O Si Si O O Si O O O Si O O Si Si Si O O Si O O O Si O O Si Si O O O O O Si Si O O O Si Si O O Si O O Si O O O O O O O O O Si O Si Si O O O O Si Si O O Si Hf O O O Hf Hf O O O Hf O Hf O Hf Hf O O Hf Hf O O O O Hf O O O O Hf Hf O Hf Hf O O O O O O O O O Hf Hf Hf Hf O O O O O Hf O O Hf O O O O Hf O O O Hf Hf O O O Hf O O O Li O Ca O O O Ca Ca O O O Ca Li Ca Ca", "tags": "100010111010110001101101111100110011101101010001000101011110010100001000112212121111212222222122211212122112112211121222122111111112122211221221111111111111111", "positions_angstrom": [[3.617, 5.277, 11.33], [0.514, 7.755, 7.834], [7.578, 5.099, 5.872], [5.448, 2.96, 7.227], [10.166, 0.88, 10.932], [6.96, 9.418, 5.655], [10.254, 8.631, 10.8], [6.336, 7.426, 14.965], [3.122, 0.255, 9.425], [1.35, 4.02, 5.288], [9.096, 9.95, 12.772], [0.034, 3.964, 6.272], [2.178, 0.937, 10.563], [7.51, 2.055, 9.938], [3.249, 5.728, 5.518], [6.077, 6.374, 8.126], [7.47, 6.648, 5.299], [9.93, 6.199, 9.644], [1.014, 1.513, 11.571], [3.808, 7.034, 6.282], [5.145, 4.917, 10.824], [8.199, 7.123, 11.274], [5.039, 7.69, 5.454], [10.194, 0.098, 13.894], [2.158, 6.492, 14.811], [0.987, 0.816, 13.07], [1.209, 3.087, 11.726], [6.8, 7.259, 12.048], [6.71, 7.757, 7.559], [0.316, 5.029, 7.464], [7.892, 0.716, 9.104], [5.098, 9.976, 11.645], [4.504, 6.445, 7.656], [2.979, 3.756, 7.359], [0.156, 6.441, 12.264], [6.003, 8.604, 11.608], [4.72, 7.277, 14.661], [4.164, 3.02, 8.184], [9.811, 7.042, 11.042], [0.44, 9.4, 14.642], [4.05, 3.232, 5.036], [1.987, 6.075, 9.134], [5.555, 2.891, 5.62], [9.403, 9.962, 11.14], [9.461, 0.794, 8.466], [3.743, 1.508, 8.592], [9.966, 0.881, 6.937], [4.28, 9.942, 10.212], [0.534, 10.145, 6.624], [2.902, 4.169, 5.768], [2.411, 9.718, 8.364], [5.849, 6.014, 9.682], [6.595, 4.036, 5.108], [7.247, 7.428, 13.618], [0.008, 2.388, 6.66], [8.078, 10.019, 10.199], [4.225, 10.043, 12.959], [2.974, 8.824, 15.942], [6.068, 0.818, 11.735], [0.559, 6.25, 8.475], [9.084, 4.483, 5.707], [6.867, 2.276, 11.46], [1.488, 8.949, 7.278], [4.376, 3.928, 9.464], [8.576, 0.774, 6.127], [6.12, 1.372, 5.445], [6.996, 5.216, 7.408], [7.029, 0.372, 6.381], [3.352, 7.291, 15.545], [2.605, 8.134, 6.392], [6.599, 0.377, 8.006], [6.583, 7.89, 5.935], [1.214, 5.311, 16.675], [2.863, 5.533, 19.348], [6.484, 5.515, 22.956], [1.565, 0.267, 21.15], [1.648, 2.068, 17.58], [2.676, 9.014, 21.432], [8.007, 3.843, 17.229], [9.341, 3.765, 20.952], [6.617, 5.988, 15.686], [3.954, 3.891, 18.891], [5.841, 7.625, 17.964], [9.461, 3.682, 18.748], [4.041, 2.017, 22.921], [1.678, 8.921, 17.557], [0.089, 0.264, 22.538], [4.095, 0.268, 20.956], [9.29, 2.017, 22.912], [2.678, 2.017, 21.441], [7.926, 5.514, 21.429], [9.288, 5.52, 22.908], [6.485, 9.01, 22.957], [8.046, 2.062, 19.249], [1.232, 2.015, 22.964], [5.34, 0.261, 22.541], [4.092, 3.764, 20.957], [3.331, 6.581, 17.024], [8.35, 7.268, 17.363], [6.811, 3.762, 21.15], [4.166, 7.078, 18.868], [5.339, 7.262, 22.535], [0.601, 7.312, 17.042], [5.339, 3.763, 22.542], [7.927, 2.014, 21.434], [2.844, 2.205, 19.198], [6.204, 1.952, 15.518], [1.562, 3.765, 21.151], [0.228, 3.365, 16.986], [0.129, 2.009, 19.084], [9.339, 7.264, 20.945], [6.812, 0.263, 21.147], [0.173, 5.364, 18.523], [6.712, 8.87, 15.592], [6.89, 1.809, 17.502], [0.087, 3.765, 22.54], [7.063, 9.184, 17.59], [2.676, 5.516, 21.435], [1.231, 5.517, 22.958], [9.343, 0.268, 20.95], [8.416, 0.317, 17.263], [4.09, 7.262, 20.951], [6.484, 2.011, 22.961], [4.329, 2.828, 15.756], [0.198, 8.929, 19.04], [5.875, 0.205, 17.925], [9.667, 0.217, 18.863], [0.857, 0.217, 17.399], [3.946, 4.001, 14.304], [5.43, 5.352, 18.886], [2.902, 1.484, 15.957], [0.087, 7.264, 22.532], [5.277, 3.09, 17.607], [1.558, 7.265, 21.14], [4.042, 9.013, 22.907], [7.926, 9.014, 21.427], [7.004, 5.716, 17.661], [8.184, 9.08, 19.306], [6.81, 7.264, 21.139], [1.233, 9.012, 22.957], [9.694, 7.163, 18.809], [9.291, 9.015, 22.902], [4.04, 5.517, 22.912], [2.952, 8.717, 19.064], [3.567, 6.682, 9.673], [5.871, 3.545, 11.364], [9.08, 3.352, 15.015], [9.358, 1.165, 14.714], [8.257, 5.509, 19.306], [7.8, 2.42, 12.744], [2.094, 4.942, 13.079], [10.34, 7.242, 14.377], [0.036, 5.092, 15.115], [2.809, 3.878, 17.072], [5.912, 5.908, 12.076], [2.155, 4.09, 9.96], [5.29, 5.102, 13.668], [7.168, 0.57, 13.964], [2.648, 10.356, 14.365]]}, "structure_after_r2SCAN": {"cell_angstrom": [10.5, 10.5, 28.0], "elements": "O O Si O O O O Si Si O O Si O O O Si O O Si Si Si O O Si O O O Si O O Si Si O O O O O Si Si O O O Si Si O O Si O O Si O O O O O O O O O Si O Si Si O O O O Si Si O O Si Hf O O O Hf Hf O O O Hf O Hf O Hf Hf O O Hf Hf O O O O Hf O O O O Hf Hf O Hf Hf O O O O O O O O O Hf Hf Hf Hf O O O O O Hf O O Hf O O O O Hf O O O Hf Hf O O O Hf O O O Li O Ca O O O Ca Ca O O O Ca Li Ca Ca", "tags": "100010111010110001101101111100110011101101010001000101011110010100001000112212121111212222222122211212122112112211121222122111111112122211221221111111111111111", "positions_angstrom": [[3.593, 5.175, 11.35], [0.514, 7.755, 7.834], [7.578, 5.099, 5.872], [5.448, 2.96, 7.227], [10.201, 0.711, 10.876], [6.96, 9.418, 5.655], [10.259, 8.48, 10.804], [6.257, 7.179, 14.89], [3.158, 0.222, 9.413], [1.35, 4.02, 5.288], [9.058, 9.831, 12.706], [0.034, 3.964, 6.272], [2.227, 0.834, 10.59], [7.546, 1.964, 9.988], [3.249, 5.728, 5.518], [6.077, 6.374, 8.126], [7.47, 6.648, 5.299], [9.926, 6.112, 9.62], [1.013, 1.375, 11.548], [3.808, 7.034, 6.282], [5.121, 4.818, 10.81], [8.176, 6.981, 11.233], [5.039, 7.69, 5.454], [10.164, -0.073, 13.849], [2.074, 6.322, 14.674], [0.962, 0.674, 13.048], [1.143, 2.958, 11.664], [6.777, 7.114, 11.996], [6.71, 7.757, 7.559], [0.316, 5.029, 7.464], [7.904, 0.657, 9.104], [5.119, 9.841, 11.586], [4.504, 6.445, 7.656], [2.979, 3.756, 7.359], [0.098, 6.256, 12.254], [5.998, 8.456, 11.514], [4.64, 7.008, 14.576], [4.164, 3.02, 8.184], [9.788, 6.902, 11.042], [0.396, 9.189, 14.543], [4.05, 3.232, 5.036], [1.99, 6.083, 9.137], [5.555, 2.891, 5.62], [9.404, 9.817, 11.09], [9.461, 0.794, 8.466], [3.743, 1.508, 8.592], [9.966, 0.881, 6.937], [4.326, 9.878, 10.146], [0.534, 10.145, 6.624], [2.902, 4.169, 5.768], [2.411, 9.718, 8.364], [5.831, 5.971, 9.678], [6.595, 4.036, 5.108], [7.199, 7.296, 13.567], [0.008, 2.388, 6.66], [8.102, 9.894, 10.119], [4.255, 9.869, 12.904], [2.919, 8.552, 15.915], [6.094, 0.675, 11.706], [0.559, 6.25, 8.475], [9.084, 4.483, 5.707], [6.84, 2.167, 11.477], [1.488, 8.949, 7.278], [4.36, 3.933, 9.45], [8.576, 0.774, 6.127], [6.12, 1.372, 5.445], [6.996, 5.216, 7.408], [7.029, 0.372, 6.381], [3.269, 7.027, 15.469], [2.605, 8.134, 6.392], [6.599, 0.377, 8.006], [6.583, 7.89, 5.935], [1.128, 4.999, 16.637], [2.735, 5.173, 19.235], [6.36, 5.157, 22.854], [1.441, -0.091, 21.048], [1.519, 1.747, 17.478], [2.552, 8.656, 21.33], [7.89, 3.535, 17.105], [9.218, 3.407, 20.849], [6.54, 5.717, 15.56], [3.842, 3.535, 18.799], [5.707, 7.292, 17.886], [9.334, 3.358, 18.64], [3.918, 1.659, 22.818], [1.556, 8.621, 17.489], [-0.035, -0.095, 22.435], [3.971, -0.091, 20.854], [9.166, 1.658, 22.809], [2.555, 1.658, 21.339], [7.802, 5.156, 21.326], [9.165, 5.161, 22.805], [6.361, 8.652, 22.854], [7.93, 1.734, 19.135], [1.109, 1.657, 22.862], [5.216, -0.097, 22.439], [3.968, 3.406, 20.855], [3.222, 6.231, 16.906], [8.226, 6.946, 17.262], [6.687, 3.404, 21.047], [4.035, 6.718, 18.777], [5.215, 6.904, 22.432], [0.491, 7.011, 16.939], [5.216, 3.405, 22.44], [7.804, 1.656, 21.332], [2.71, 1.858, 19.092], [6.067, 1.619, 15.426], [1.438, 3.407, 21.048], [0.123, 3.085, 16.909], [-0.001, 1.685, 18.978], [9.215, 6.905, 20.843], [6.688, -0.095, 21.044], [0.046, 5.06, 18.442], [6.571, 8.608, 15.562], [6.776, 1.484, 17.388], [-0.037, 3.406, 22.437], [6.899, 8.88, 17.55], [2.552, 5.158, 21.332], [1.107, 5.159, 22.856], [9.219, -0.09, 20.847], [8.276, -0.037, 17.169], [3.966, 6.904, 20.848], [6.36, 1.653, 22.858], [4.207, 2.525, 15.664], [0.077, 8.607, 18.955], [5.74, -0.088, 17.885], [9.545, -0.105, 18.762], [0.721, -0.1, 17.312], [3.822, 3.758, 14.26], [5.302, 5.01, 18.767], [2.784, 1.177, 15.852], [-0.037, 6.906, 22.429], [5.168, 2.748, 17.516], [1.434, 6.907, 21.037], [3.918, 8.654, 22.804], [7.802, 8.655, 21.324], [6.882, 5.395, 17.558], [8.068, 8.723, 19.214], [6.686, 6.906, 21.037], [1.11, 8.653, 22.854], [9.559, 6.854, 18.713], [9.167, 8.657, 22.8], [3.916, 5.159, 22.81], [2.821, 8.356, 18.981], [3.553, 6.659, 9.788], [5.818, 3.404, 11.316], [8.954, 3.162, 14.859], [9.308, 0.959, 14.692], [8.12, 5.172, 19.197], [7.735, 2.312, 12.788], [1.972, 4.707, 13.084], [10.297, 7.009, 14.4], [0.028, 4.812, 15.019], [2.709, 3.552, 16.986], [5.905, 5.754, 12.062], [2.112, 4.081, 9.962], [5.077, 4.982, 13.639], [7.128, 0.333, 13.914], [2.614, 10.046, 14.279]]}, "run_times": ["melt and quench of 2 cells with the learned potential PET-MAD, 64 runs (159 atoms): 1,928 to 5,851 s each on 4 vCPUs (AMD EPYC, Intel Xeon).", "r²SCAN relaxation, 124 runs (159 atoms): 124 to 1,254 s each on 16 vCPUs (AMD EPYC, Intel Xeon).", "HSE06 single point, 4 runs (159 atoms): 362 to 1,818 s each on 16 vCPUs (AMD EPYC, Intel Xeon)."]}